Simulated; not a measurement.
{"formula": "NaCaCrCl6", "space_group": "P-31c", "property": "effective masses", "method": {"name": "r²SCAN+U+rVV10 without spin–orbit coupling or phonons, as the bare bands' conductivity masses, averaged over each edge's carriers at 300 K", "program": "The DFT code and BoltzTraP2 26.3.1"}, "notes": ["A carrier's mass is the harmonic mean over directions.", "The distance to the next band is the least at one k-point, among the states within 0.1 eV of the edge.", "A density-of-states mass is that of one band with both spins which would hold as many carriers.", "The moments are held in their order, which a real crystal may have lost at 300 K. Another order, even of nearly the same energy, can halve or double a heavy mass.", "These masses can depend strongly on the U, and with the same U two codes differed by a quarter in one of our tests. Real carriers in such a crystal may hop as small polarons, which are left out.", "Coordinates of k are in the reciprocal axes of the conventional cell.", "The remaining notes are on the crystal's structure and ground state.", "In our tests on five chlorides and bromides, the gap in r²SCAN with a U was up to 1.5 eV too narrow.", "r²SCAN+U+rVV10 can choose the wrong magnetic order, or give one to a crystal that really has none."], "caution": "Some of these results are doubtful; see the notes after them.", "values": {"electron_mass_mₑ": 15, "electron_masses_by_direction_mₑ": {"in the ab plane": 23, "along c": 8.4}, "electron_density_of_states_mass_mₑ": 12, "effective_density_of_conduction_states_at_300_K_per_cm3": 1.1e+21, "conduction_bottom_at": "near k = (0.53, −0.27, 0.41)", "distance_to_the_next_conduction_band_of_its_spin_eV": 0.0, "distance_to_the_conduction_bottom_of_the_other_spin_eV": 1.29, "hole_mass_mₑ": 6.6, "hole_masses_by_direction_mₑ": {"in the ab plane": 8.8, "along c": 4.4}, "hole_density_of_states_mass_mₑ": 9.0, "effective_density_of_valence_states_at_300_K_per_cm3": 6.7e+20, "valence_top_at": "near k = (0.53, −0.27, 0.41)", "distance_to_the_next_valence_band_of_its_spin_eV": 0.0, "distance_to_the_valence_top_of_the_other_spin_eV": 0.17}, "structure": {"cell": {"a": 6.575, "c": 11.657}, "sites": [["Na", "2b", 0, 0, 0], ["Ca", "2c", "1/3", "2/3", 0.25], ["Cr", "2d", "2/3", "1/3", 0.25], ["Cl", "12i", 0.0403, 0.3753, 0.6315]], "relaxed_in": "r²SCAN+U+rVV10 (U = 1 eV on Cr)", "starting_structure": "a calculated one from the Alexandria database"}, "ground_state": {"method": "r²SCAN+U+rVV10", "program": "dft", "energy_above_hull_meV_per_atom": 21, "magnetic_order": "ferromagnetic", "kind_of_order_is_decided_in_this_method": false}, "notes_on_the_results": {"notes": ["The remaining notes are on the crystal's structure and ground state.", "The magnetic order is undecided, since the lowest states are too close to rank with confidence."], "on_the_method": {"known_error": "We have no test on magnets or on bands as narrow as its electrons' and holes', whose masses depend strongly on the functional and the U, and whose real carriers often hop as small polarons."}}, "run_times": {"this_property": ["r²SCAN+U+rVV10 single point with band energies, 6 runs (18 atoms, 144 k-points, spin-polarised): from 14 s (bands at 2 k-points) to 60 s (bands at 320 k-points) on 16 vCPUs (Intel Xeon), summing to 4.2 min.", "BoltzTraP2, band interpolation and Boltzmann transport (18 atoms, 18 bands, 215 irreducible k-points): 9 s on 4 vCPUs (Intel Xeon).", "Together these used 67 vCPU-minutes."]}}